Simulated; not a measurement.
{"formula": "SrCoTaO5", "space_group": "C2/c", "property": "effective masses", "method": {"name": "r²SCAN+U without spin–orbit coupling or phonons, as the bare bands' conductivity masses, averaged over each edge's carriers at 300 K", "program": "The DFT code and BoltzTraP2 26.3.1"}, "notes": ["A carrier's mass is the harmonic mean over directions.", "The distance to the next band is the least at one k-point, among the states within 0.1 eV of the edge.", "The moments are held in their order, which a real crystal may have lost at 300 K. Another order, even of nearly the same energy, can halve or double a heavy mass.", "Values are capped at 50 mₑ. A heavier mass is only rough, and the interpolation's noise can make it far too light.", "These masses can depend strongly on the U, and with the same U two codes differed by a quarter in one of our tests. Real carriers in such a crystal may hop as small polarons, which are left out.", "The remaining notes are on the crystal's structure and ground state.", "In our tests on oxides, the gap in r²SCAN with a U missed measured ones by 0.5 eV on average, and was about as often too wide as too narrow.", "r²SCAN+U can choose the wrong magnetic order, or give one to a crystal that really has none."], "caution": "Some of these results are doubtful; see the notes after them.", "structure": {"cell": {"a": 6.72, "b": 9.374, "c": 7.455, "beta": 112.1}, "sites": [["Sr", "4e", 0, 0.3294, 0.25], ["Co", "4e", 0, 0.6808, 0.25], ["Ta", "4a", 0, 0, 0], ["O", "4e", 0, 0.0636, 0.25], ["O", "8f", 0.09, 0.1974, 0.5977], ["O", "8f", 0.1918, 0.4459, 0.9189]], "relaxed_in": "r²SCAN+U (U = 2.3 eV on Co)", "starting_structure": "a calculated one from the Alexandria database"}, "values": {"electron_mass_mₑ": 16, "electron_masses_by_direction_mₑ": {"at 13° from [10−1]": 9.2, "at 6° from [101]": 16, "along b": "over 50"}, "electron_density_of_states_mass_mₑ": 10, "effective_density_of_conduction_states_at_300_K_per_cm3": 7.9e+20, "distance_to_the_next_conduction_band_of_its_spin_eV": 0.0, "hole_mass_mₑ": 5.7, "hole_masses_by_direction_mₑ": {"at 3° from the normal to the bc plane": 2.6, "at 3° from c": 12, "along b": 17}, "hole_density_of_states_mass_mₑ": 9.1, "effective_density_of_valence_states_at_300_K_per_cm3": 6.9e+20, "distance_to_the_next_valence_band_of_its_spin_eV": 0.0}, "ground_state": {"method": "r²SCAN+U", "program": "dft", "energy_above_hull_meV_per_atom": 70, "magnetic_order": "antiferromagnetic"}, "notes_on_the_results": {"notes": ["Electrons: 9.17 mₑ at 13° from [10−1], 15.7 at 6° from [101] and 52 along b, with a harmonic mean of 15.6. Their density-of-states mass, with all bands and valleys, is 9.95 mₑ. At the edge's own wavevector, the next band of its spin lies 0.08 eV higher. Among the states within 0.1 eV of the edge, that vertical distance falls to zero.", "The gap of these bands, 1.56 eV, is well under HSE06's, 2.90, but HSE06 can overstate the gaps of such compounds, so either may be the nearer.", "The magnetic cell is twice as large as the crystal's primitive cell. That folds the bands, so the next band can be the same one, brought from another wavevector."], "on_the_method": {"known_error": "We have no test on magnets or on bands as narrow as its electrons' and holes', whose masses depend strongly on the functional and the U, and whose real carriers often hop as small polarons."}}, "run_times": {"this_property": ["r²SCAN+U single point with band energies, 6 runs (32 atoms, 96 k-points, spin-polarised): from 34 s (bands at 1 k-point) to 3.2 min (bands at 320 k-points) on 16 vCPUs (AMD EPYC), summing to 11 min.", "BoltzTraP2, band interpolation and Boltzmann transport (32 atoms, 14 bands, 508 irreducible k-points): 6 s on 4 vCPUs (AMD EPYC).", "Together these used 2.8 vCPU-hours."]}}